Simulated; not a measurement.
{"formula": "Al2SbP", "space_group": "P-4m2", "property": "second-order optical susceptibility", "method": {"name": "r²SCAN perturbation theory to third order, for the electrons at low frequency with the ions held, on the structure from r²SCAN+rVV10", "program": "The DFT code, with our own scripts for the figures over directions", "known_error": "In our tests on CdTe, ZnGeP₂, GaAs and ZnO, whose gaps in r²SCAN are under 1.5 eV, the largest entries were 1.2, 1.2, 1.35 and 3.2 times those measured with infrared light (ZnO's by Zu et al., arXiv:2304.14532), and a smaller entry was far rougher."}, "notes": ["The response has local fields but no excitons, and keeps r²SCAN's own gap, which is about 0.9 eV on its k-mesh, though a mesh can miss the band edges.", "d is half of χ⁽²⁾, in Voigt's notation with x, y and z along a, b and c. Symmetry, and Kleinman's at low frequency, gives the entries that aren't listed, and all change sign in the inverted crystal.", "A powder's d is Kurtz and Perry's root mean square over orientations, which ignores phase matching. The largest d is a size, without its sign.", "A direction in square brackets is a lattice vector's.", "The values leave out spin–orbit coupling.", "The remaining notes are on the crystal's structure and ground state.", "Without spin–orbit coupling, a narrow gap in r²SCAN+rVV10 of a compound of Sb, Te, Hg or Tl can be too wide as well as too narrow.", "With spin–orbit coupling a gap in r²SCAN+rVV10 is usually too narrow, so it needn't be nearer the real one than the gap without."], "structure": {"cell": {"a": 4.101, "c": 5.823}, "sites": [["Al", "2g", 0, 0.5, 0.2778], ["Sb", "1a", 0, 0, 0], ["P", "1c", 0.5, 0.5, 0.5]], "relaxed_in": "r²SCAN+rVV10", "starting_structure": "a calculated one from the Alexandria database"}, "values": {"powder_d_pm_per_V": 25.4, "largest_d_with_pump_and_harmonic_polarised_alike_pm_per_V": 34.7, "light_polarised_for_that_d": "along [201]", "d_pm_per_V": {"d31": 30.0}, "refractive_indices_for_light_polarised": {"across c": 2.969, "along c": 3.016}, "miller_ratio_pm_per_V": 0.051}, "ground_state": {"method": "r²SCAN+rVV10", "program": "dft", "energy_above_hull_meV_per_atom": 75, "magnetic_order": "none"}, "notes_on_the_results": {"notes": ["Miller's ratio is the powder's d over the cube of the mean linear susceptibility. The run bounds its own numerical error at 0.01 pm/V in an entry of d."]}, "run_times": {"this_property": ["r²SCAN DFPT Raman tensors and χ⁽²⁾ with their ground state (4 atoms, 144 k-points, 1,521-point k-mesh for the density and further k-points of its own for the field's response): 1.9 min on 16 vCPUs (AMD EPYC)."]}}